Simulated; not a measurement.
{"formula": "Y3Pt8Zn", "space_group": "R3m", "property": "relaxed structure and formation energy", "method": {"name": "r²SCAN", "program": "our DFT code", "known_error": "On alloys and other crystals with few anions or none in our tests, it missed measured formation enthalpies by 0.05 eV per atom and volumes by 1.5% on average. Its competing phases and elements may have used any of our builds. Put on one zero, their energies agreed within 0.13 meV per atom in nine of ten, but about one magnetic run in fifty ended in another state."}, "notes": ["A learned potential took the relaxation's first steps, and DFT finished it. No distortion of lower symmetry was looked for, except any that an order of spins or orbitals brings, so the crystal may be unstable against one.", "The values with spin–orbit coupling rest on a further run, with no atom moved. All the others leave it out. In our tests on six compounds, our DFT code and VASP differed by 0.01 eV per atom on average in the coupling's effect on the formation energy.", "The hull is built from a list of measured and predicted phases of these elements, in the same method. Most of those were relaxed by a learned potential and then loosely by DFT, which in a few left the potential's cell as it was.", "In our tests the cohesive energies of 22 transition metals missed by 0.4 eV per atom on average, and a compound carries its elements' errors in proportion.", "The states at the Fermi level are averaged over about 0.1 eV.", "A label such as Y1 counts that element's sites, in the structure's order.", "The formation energy is relative to hcp Y (ferromagnetic in r²SCAN, unlike the real metal; the moments lower that metal by about 40 meV per Y atom), fcc Pt and hcp Zn.", "Our list of phases has no other structure of this formula, so none was compared."], "values": {"formation_energy_eV_per_atom": -1.012, "energy_above_hull_meV_per_atom": 64, "cohesive_energy_eV_per_atom": 5.95, "band_gap_eV": 0.0, "states_at_fermi_level_per_eV_per_atom": 0.48, "unenhanced_sommerfeld_coefficient_mJ_per_K2_per_mol_of_atoms": 1.14, "density_g_per_cm3": 14.33, "volume_Å3_per_atom": 18.27, "magnetic_order": "none", "formation_energy_with_spin_orbit_eV_per_atom": -0.992, "band_gap_with_spin_orbit_eV": 0.0, "states_at_fermi_level_with_spin_orbit_per_eV_per_atom": 0.48, "dimensions_of_bonding": 3, "is_polar": true, "nearest_neighbours_Å": {"Pt–Pt": 2.66, "Pt–Zn": 2.77, "Y–Pt": 2.98}, "neighbours": {"Y1": "12 Pt (3 at 3.01, 3 at 3.13 and 6 at 3.26 Å), 3 Zn at 3.14 Å and 1 Y at 3.41 Å", "Y2": "12 Pt (6 at 3.11, 3 at 3.16 and 3 at 3.18 Å) and 4 Y (1 at 3.41 and 3 at 3.45 Å)", "Y3": "12 Pt (6 at 2.98, 3 at 3.23 and 3 at 3.43 Å), 1 Zn at 3.40 Å and 3 Y at 3.45 Å", "Pt1": "6 Pt (3 at 2.67 and 3 at 2.71 Å), 3 Zn at 3.10 Å and 3 Y at 3.13 Å [distorted icosahedron]", "Pt2": "6 Pt at 2.68 Å and 6 Y (3 at 3.16 and 3 at 3.23 Å) [icosahedron]", "Pt3": "6 Pt (3 at 2.68, 2 at 2.70 and 1 at 2.71 Å), 1 Zn at 2.77 Å and 5 Y (2 at 3.11, 2 at 3.26 and 1 at 3.43 Å) [icosahedron]", "Pt4": "6 Pt at 2.66 to 2.71 Å, 4 Y (2 at 2.98, 1 at 3.01 and 1 at 3.18 Å) and 2 Zn at 3.42 Å [distorted icosahedron]", "Zn": "12 Pt (3 at 2.77, 3 at 3.10 and 6 at 3.42 Å) and 4 Y (3 at 3.14 and 1 at 3.40 Å)"}, "lowest_mixture_of_other_formulas": [{"formula": "YPt3", "space_group": "Pm-3m", "share_of_atoms": 0.556, "formation_energy_eV_per_atom": -1.057, "structure_is_from": "the Materials Project"}, {"formula": "Y6Pt13Zn4", "space_group": "Im-3m", "share_of_atoms": 0.426, "formation_energy_eV_per_atom": -1.118, "structure_is_by_analogy": true}, {"formula": "PtZn", "space_group": "P4/mmm", "share_of_atoms": 0.018, "formation_energy_eV_per_atom": -0.632, "structure_is_from": "the Materials Project"}], "energy_above_that_mixture_meV_per_atom": 64}, "structure": {"cell": {"a": 5.375, "c": 26.29}, "sites": [["Y", "3a", 0, 0, 0], ["Y", "3a", 0, 0, 0.1295], ["Y", "3a", 0, 0, 0.5198], ["Pt", "3a", 0, 0, 0.3187], ["Pt", "3a", 0, 0, 0.8193], ["Pt", "9b", 0.1661, 0.8339, 0.4032], ["Pt", "9b", 0.1681, 0.8319, 0.9023], ["Zn", "3a", 0, 0, 0.6492]], "relaxed_in": "r²SCAN", "before_relaxation": {"source": "a calculated one from the Alexandria database", "space_group": "R3m", "cell": {"a": 5.414, "c": 26.469}, "sites": [["Y", "3a", 0, 0, 0], ["Y", "3a", 0, 0, 0.1295], ["Y", "3a", 0, 0, 0.5184], ["Pt", "3a", 0, 0, 0.3186], ["Pt", "3a", 0, 0, 0.819], ["Pt", "9b", 0.1663, 0.8337, 0.4029], ["Pt", "9b", 0.1681, 0.8319, 0.9019], ["Zn", "3a", 0, 0, 0.6457]]}}, "notes_on_the_results": {"notes": ["No lower state came from starting with parallel spins."]}, "run_times": {"relaxation_and_ground_state": ["The learned potential PET-MAD, first guess at the structure, which DFT may not use (12 atoms): 9 s on 4 vCPUs (Intel Xeon).", "Our DFT code, r²SCAN single point, 5 runs (12 atoms): from 21 s to 59 s (both of those: 196 k-points, spin-polarised, light settings) on 4 vCPUs, summing to 2.9 min.", "Our DFT code, r²SCAN relaxation (12 atoms, 196 k-points, 4 steps): 17 s on 16 vCPUs (Intel Xeon).", "Our DFT code, r²SCAN single point with band energies (12 atoms, 242 k-points, bands at 98 k-points): 25 s on 16 vCPUs (Intel Xeon).", "Our DFT code, r²SCAN single point with density of states (12 atoms, 108 k-points, 864-point k-mesh for the density of states): 23 s on 16 vCPUs (Intel Xeon).", "Our DFT code, r²SCAN+SOC single point with density of states (12 atoms, 108 k-points, 864-point k-mesh for the density of states): 34 s on 16 vCPUs (AMD EPYC).", "Together these used 38 vCPU-minutes."]}}